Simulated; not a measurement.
{"formula": "RbBaVSe4", "space_group": "P2_1/m", "property": "band gap", "method": {"name": "HSE06, without phonons or spin–orbit coupling, but for the values that name the coupling", "program": "dft", "known_error": "We have no test on such crystals, and in our tests on other compounds of early transition metals HSE06 was usually wider than the measured gap, mostly an edge of absorption, by 0.4 to 1.0 eV."}, "notes": ["HSE06's band edges were sought on its k-mesh, at points where the ground state's bands lie at or near their edges, and where its own levels pointed to a narrower gap. So a place that symmetry doesn't fix is usually taken from those bands, and is only rough.", "Coordinates of k are in the reciprocal axes of the conventional cell."], "structure": {"cell": {"a": 6.827, "b": 7.008, "c": 9.674, "beta": 109.51}, "sites": [["Rb", "2e", 0.172, 0.25, 0.4086], ["Ba", "2e", 0.2828, 0.25, 0.9693], ["V", "2e", 0.6741, 0.25, 0.786], ["Se", "2e", 0.8409, 0.25, 0.0361], ["Se", "2e", 0.8981, 0.25, 0.6593], ["Se", "4f", 0.4626, 0.5067, 0.7281]], "relaxed_in": "r²SCAN+rVV10", "starting_structure": "a calculated one from the Alexandria database"}, "values": {"band_gap_eV": 1.92, "gap_type": "indirect", "valence_top_at": "zone-boundary point k = (0.5, 0, 0)", "conduction_bottom_at": "Γ", "least_direct_gap_eV": 1.99, "least_direct_gap_at": "near k = (0.3, 0, −0.08)", "band_gap_with_spin_orbit_eV": 1.91}, "ground_state": {"method": "r²SCAN+rVV10", "program": "dft", "energy_above_hull_meV_per_atom": 0, "band_gap_eV": 1.28, "magnetic_order": "none"}, "notes_on_the_results": {"notes": ["The gap with spin–orbit coupling is HSE06's, less the 0.01 eV that the coupling takes from the gap in r²SCAN on this structure."]}, "run_times": {"this_property": ["HSE06 single point with band energies (14 atoms, 36 k-points, bands at 5 k-points): 61 s on 32 vCPUs (AMD EPYC).", "r²SCAN single point, 2 runs (14 atoms): 8 s (24 k-points) and 49 s (90 k-points) on 4 vCPUs.", "r²SCAN single point with band energies, 2 runs (14 atoms, 24 k-points): 9 s (bands at 32 k-points) and 21 s (bands at 76 k-points) on 16 vCPUs (Intel Xeon).", "r²SCAN single point with band energies (14 atoms, 24 k-points, bands at 11 k-points): 18 s on 4 vCPUs (Intel Xeon).", "r²SCAN+SOC single point with band energies (14 atoms, 24 k-points, with a search for the band edges over many further k-points): 24 s on 16 vCPUs (AMD EPYC).", "Together these used 52 vCPU-minutes.", "Of these, the runs added for a study of the band edges with spin–orbit coupling (methods run: r²SCAN, r²SCAN+SOC) used 19 vCPU-minutes.", "A calculation may also rest on runs that weren't added for it."]}}